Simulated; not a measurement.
{"formula": "RbFeSbF6", "space_group": "P1", "property": "relaxed structure and formation energy", "method": {"name": "r²SCAN+U (U = 2.5 eV on Fe)", "program": "dft", "known_error": "On oxides and halides with a U in our tests, it missed measured formation enthalpies by 0.03 eV per atom and volumes by 1% on average. Its competing phases and elements may have used any of our builds. Put on one zero, their energies agreed within 0.13 meV per atom in nine of ten, but about one magnetic run in fifty ended in another state."}, "notes": ["A learned potential took the relaxation's first steps, and DFT finished it. No distortion of lower symmetry was looked for, except any that an order of spins or orbitals brings, so the crystal may be unstable against one.", "The values with spin–orbit coupling rest on a further run, with no atom moved and the spins started along c. All the others leave it out.", "The hull is built from a list of measured and predicted phases of these elements, in the same method. Most of those were relaxed by a learned potential and then loosely by DFT, which in a few left the potential's cell as it was.", "The energies of the metals with a U, and of O₂, F₂ and Cl₂, each have a shift that is fitted to measured formation enthalpies.", "In our tests on fluorides of Cr and Co, the method favoured the metal's higher valence by about 0.2 eV per metal atom, which bears on the energy above the hull.", "A label such as F1 counts that element's sites, in the structure's order.", "The formation energy is relative to bcc Rb, Fe's fitted energy, rhombohedral Sb and F₂'s fitted energy.", "Our list of phases has no other structure of this formula, so none was compared.", "In our tests on five chlorides and bromides, the gap in r²SCAN with a U was up to 1.5 eV too narrow. We have tested no fluoride, whose gap may be several eV too narrow.", "r²SCAN+U can choose the wrong magnetic order, or give one to a crystal that really has none."], "caution": "Some of these results are doubtful; see the notes after them.", "structure": {"cell": {"a": 5.32, "b": 5.471, "c": 6.068, "alpha": 60.04, "beta": 88.48, "gamma": 89.01}, "sites": [["Rb", "1a", 0, 0, 0], ["Fe", "1a", 0.5574, 0.3675, 0.3028], ["Sb", "1a", 0.4984, 0.6725, 0.6369], ["F", "1a", 0.2908, 0.3634, 0.1007], ["F", "1a", 0.3705, 0.0394, 0.639], ["F", "1a", 0.4509, 0.7721, 0.2404], ["F", "1a", 0.7718, 0.431, 0.5485], ["F", "1a", 0.7563, 0.973, 0.4372], ["F", "1a", 0.7433, 0.5879, 0.9242]], "relaxed_in": "r²SCAN+U (U = 2.5 eV on Fe)", "before_relaxation": {"source": "a calculated one from the Alexandria database", "space_group": "P1", "cell": {"a": 5.559, "b": 5.8, "c": 5.941, "alpha": 61.33, "beta": 89.78, "gamma": 89.5}, "sites": [["Rb", "1a", 0, 0, 0], ["Fe", "1a", 0.5461, 0.3334, 0.328], ["Sb", "1a", 0.497, 0.6654, 0.6638], ["F", "1a", 0.3557, 0.2969, 0.0659], ["F", "1a", 0.3584, 0.0381, 0.6419], ["F", "1a", 0.3769, 0.6717, 0.2975], ["F", "1a", 0.7392, 0.4158, 0.5851], ["F", "1a", 0.7389, 0.9557, 0.4381], ["F", "1a", 0.7428, 0.5929, 0.9624]]}}, "values": {"formation_energy_eV_per_atom": -2.596, "energy_above_hull_meV_per_atom": 84, "band_gap_eV": 3.49, "gap_is_direct": false, "least_direct_gap_eV": 3.55, "density_g_per_cm3": 4.09, "volume_Å3_per_atom": 17.0, "magnetic_order": "ferromagnetic", "kind_of_order_is_decided_in_this_method": false, "net_moment_μB_per_formula_unit": 4.0, "formation_energy_with_spin_orbit_eV_per_atom": -2.591, "band_gap_with_spin_orbit_eV": 3.46, "dimensions_of_bonding": 3, "is_polar": true, "nearest_neighbours_Å": {"Fe–F": 1.91, "Sb–F": 2.01, "Rb–F": 2.78}, "neighbours": {"Rb": "9 F at 2.78 to 3.44 Å [1 more F at 3.55 Å]", "Fe": "6 F at 1.91 to 2.21 Å", "Sb": "6 F (5 at 2.01 to 2.21 and 1 at 2.67 Å)", "F1": "1 Fe at 1.91 Å, 1 Sb at 2.67 Å and 1 Rb at 2.84 Å", "F2 and F5": "1 Sb at 2.01 to 2.11 Å, 1 Fe at 2.16 Å (Sb–F–Fe 102 to 105°) and 1 Rb at 2.84 to 2.86 Å", "F3, F4 and F6": "1 Fe at 2.07 to 2.21 Å, 1 Sb at 2.06 to 2.21 Å (Fe–F–Sb 96 to 112°) and 2 Rb (1 at 2.78 to 2.89 and 1 at 3.21 to 3.44 Å)"}, "shortest_distances_of_other_pairs_Å": {"Fe–Sb": 3.21, "Rb–Fe": 3.82}, "lowest_mixture_of_other_formulas": [{"formula": "RbSbF4", "space_group": "P2_1/m", "share_of_atoms": 0.667, "formation_energy_eV_per_atom": -2.753, "structure_is_by_analogy": true}, {"formula": "FeF2", "space_group": "P4_2/mnm", "share_of_atoms": 0.333, "formation_energy_eV_per_atom": -2.537, "structure_is_from": "the Materials Project"}], "energy_above_that_mixture_meV_per_atom": 84}, "notes_on_the_results": {"notes": ["Another state ties with parallel spins, which are shown by convention.", "The lowest orders that were compared lie within 1 meV per magnetic atom of each other, so in this method the crystal would order only below about 10 K, if at all, unless other pairs of spins couple more strongly.", "The crystal's relaxation moved far from the starting structure.", "Through its 6 F, Fe shares edges with 3 Sb. Through its 6 F, Sb shares edges with 3 Fe. That count leaves out Rb.", "The magnetic order is undecided, since the lowest states are too close to rank with confidence.", "Occupations of the d shells' natural orbitals, out of 1 for each spin, with U = 2.5 eV on Fe: Fe, majority 1.00 × 4, 0.99 and minority 0.99, 0.11, 0.05, 0.04, 0.03.", "The electrons with a U may settle in several states, and this is the lowest that a search found in this cell.", "The band gap is indirect, from the zone-boundary point k = (0.5, 0, 0.5) to the zone-boundary point k = (0, 0.5, 0.5). Both edges of the gap belong to the minority spin. The least direct gap within one spin lies at the zone-boundary point k = (0, 0.5, 0.5). Here k is in the reciprocal axes of the conventional cell."]}, "run_times": {"relaxation_and_ground_state": ["The learned potential PET-OMat, first guess at the structure, which DFT may not use (9 atoms): 10 s on 4 vCPUs (AMD EPYC).", "r²SCAN+U single point, 20 runs: from 11 s (9 atoms, 48 k-points, light settings) to 69 s (9 atoms, 4×4×4 k-mesh, spin-polarised) on 4 vCPUs (Intel Xeon), summing to 10 min.", "r²SCAN+U single point, 10 runs (spin-polarised): from 6 s (9 atoms, 120 k-points, light settings) to 2.2 min (18 atoms, 147 k-points) on 16 vCPUs, summing to 5.2 min.", "r²SCAN+U search for the lowest filling of the orbitals, 2 runs (9 atoms, 3×3×3 k-mesh, spin-polarised, light settings): 33 to 49 s each on 4 vCPUs (Intel Xeon).", "r²SCAN+U relaxation, 4 runs (spin-polarised): from 9 s (18 atoms, 36 k-points, 2 steps) to 2.3 min (9 atoms, 4×4×4 k-mesh, 14 steps) on 16 vCPUs, summing to 3.3 min.", "r²SCAN+U single point with band energies, 2 runs (9 atoms, 294 k-points, spin-polarised): 13 s (bands at 44 k-points) and 43 s (bands at 206 k-points) on 16 vCPUs.", "r²SCAN+U single point with band energies (9 atoms, 48 k-points, bands at 16 k-points, spin-polarised): 56 s on 4 vCPUs (Intel Xeon).", "r²SCAN+U+SOC single point with band energies (9 atoms, 48 k-points, bands at 16 k-points): 10 s on 16 vCPUs (AMD EPYC).", "Together these used 3.4 vCPU-hours."]}}